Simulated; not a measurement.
{"material": "amorphous SiO₂/largely crystalline HfO₂ with an oxide layer of 75% La and 25% Lu", "family": "dipole layers between amorphous silica and largely crystalline hafnia", "design": {"dopant": "Lu", "codopant": "La", "share": 75}, "added_cations_1e14_per_cm2": {"La": 5.44, "Lu": 1.81}, "method": "Learned potentials made this structure. NEP89 quenched the two films, and PET-MAD relaxed them, and then, with every mass set to 25 u, melted the middle of the stack at 5000 K, held it at 3200 K for 4.5 ps, cooled it to 1400 K in 9 ps and then to 100 K, and relaxed it. r²SCAN at 500 eV (PAW, Γ point, dipole correction) then relaxed it for up to 12 steps, towards 0.12 eV/Å. Atoms tagged 0 stayed where the potentials put them, and those tagged 2 moved as one body. The undoped stacks' and crystalline oxides' values were calculated beforehand in the DFT code, with the same PAW files. A threshold shift is the vacuum step of a blank, which is the same stack with a layer of HfO₂, less this stack's.", "check_against_measurements": "This method missed its check: for six elements, differences between mean shifts were 0.32 V off, where 0.25 was allowed and predicting no change gives 0.44. That supports a large change's direction, and not its size. The other quantities are unchecked. No measured shift was compared for Lu.", "limits": "There is no silicon channel, gate metal or fixed charge, and the layer was put at the interface by hand. The potentials have no explicit long-range electrostatics. PET-MAD's energies favour large dipoles more than r²SCAN's do, so it probably exaggerates differences between layers. The slab's free faces can set its gap. The melt's height is fixed by an assumed volume for each oxide, which the added thickness mostly repeats.", "note": "This is one small glass. Its step scatters from glass to glass by 0.6 to 1.2 V, depending on the layer, so only the mean of many is a prediction. A state's shares are as the DFT code divides it among the atoms, and another division would give other shares.", "zero_of_the_shifts": "The blank only adds HfO₂ to HfO₂, which should shift nothing, yet its vacuum step lies 0.26 ± 0.05 V from that of the stack with no layer, for an unknown cause. So the zero of these shifts is unsure by about that much, and those from the blank were mostly more negative than the measured ones.", "threshold_shift_of_all_cells_V": {"mean": -0.518, "standard_error": 0.065, "cells": 128, "mean_from_the_stack_with_no_layer": -0.254}, "r2SCAN": {"vacuum_step_hafnia_less_silica_eV": -0.925, "slab_gap_eV": 4.227, "highest_filled_state_shares": {"O": 0.94, "Si": 0.0, "Hf": 0.05, "La": 0.01, "Lu": 0.0}, "lowest_empty_state_shares": {"O": 0.38, "Si": 0.0, "Hf": 0.42, "La": 0.2, "Lu": 0.0}, "threshold_shift_V": -0.936, "largest_force_left_eV_per_angstrom": 0.47, "dopants": {"La": {"effective_coordination_number": 5.32, "oxygen_bond_angstrom": 2.426, "share_of_its_oxygens_on_Si": 0.5, "share_of_its_oxygens_on_Hf": 0.57}, "Lu": {"effective_coordination_number": 5.75, "oxygen_bond_angstrom": 2.273, "share_of_its_oxygens_on_Si": 0.5, "share_of_its_oxygens_on_Hf": 0.5}}, "Si_O_Si_bridges": 40, "oxygens_on_one_Si": 16, "O_O_bonds": 0}, "structure_from_the_learned_potentials": {"cell_angstrom": [10.5, 10.5, 29.0], "elements": "O O O O Si O Si O O O O O Si O O Si Si Si O Si Si O O O Si O Si O O Si O O O Si O O O O O Si Si O O Si O O O O O Si Si O O O O O O Si Si O Si O O O Si Si O O Si O O Si O Hf Hf O O O O O O O O O O O O Hf O O Hf Hf O O O Hf Hf O O Hf O Hf Hf O Hf Hf Hf Hf O O Hf O Hf O O O O O O O O O O Hf O O O O Hf Hf Hf Hf O O O O Hf O Hf O O Hf O O O O O La La La Lu O O La O La O La Lu O O O O O", "tags": "01001111001000010100011011110001001000001110110010001011111100011010110121211222221112211222122211121112112111222212111121112122211212222221211111111111111111111111", "positions_angstrom": [[7.958, 3.794, 7.606], [6.02, 8.519, 10.044], [5.118, 6.359, 5.306], [9.864, 5.05, 6.055], [2.886, 9.755, 9.472], [0.661, 2.797, 9.627], [2.701, 4.778, 10.985], [7.246, 8.343, 12.25], [9.252, 0.925, 7.757], [0.346, 1.408, 5.624], [8.474, 2.447, 11.454], [6.62, 9.999, 7.62], [1.799, 3.466, 8.568], [5.679, 4.941, 7.394], [5.818, 0.955, 5.447], [1.854, 7.614, 11.106], [1.825, 1.175, 6.302], [5.735, 8.27, 11.635], [1.164, 7.209, 6.513], [4.845, 2.131, 5.997], [5.746, 4.946, 5.762], [6.572, 3.293, 9.652], [5.769, 4.867, 13.935], [1.703, 10.051, 6.307], [0.835, 1.36, 10.362], [10.188, 6.297, 15.525], [8.607, 7.383, 12.177], [8.704, 6.958, 10.583], [5.318, 7.782, 7.635], [0.31, 5.913, 7.087], [3.46, 8.271, 5.961], [1.335, 4.473, 11.734], [8.858, 8.914, 8.786], [5.643, 9.071, 8.569], [2.869, 8.87, 10.802], [2.117, 8.838, 8.386], [7.311, 4.863, 5.297], [4.976, 3.59, 5.245], [1.847, 2.175, 7.59], [2.095, 8.552, 6.787], [9.625, 7.571, 9.396], [2.455, 0.185, 13.619], [7.63, 0.67, 9.783], [9.296, 1.217, 6.128], [8.514, 5.992, 12.968], [2.982, 3.9, 9.586], [4.357, 10.012, 8.887], [9.771, 6.56, 8.112], [9.582, 8.46, 12.841], [6.4, 3.652, 8.078], [5.002, 7.804, 6.035], [8.697, 2.614, 5.552], [0.514, 7.822, 10.188], [8.28, 0.032, 5.578], [10.137, 0.284, 10.115], [0.974, 2.433, 14.375], [2.659, 6.33, 10.513], [8.926, 0.036, 9.045], [7.168, 2.073, 10.571], [1.73, 7.66, 12.692], [6.719, 10.214, 5.982], [3.318, 1.574, 5.724], [5.481, 2.404, 7.508], [10.297, 0.183, 13.982], [1.093, 1.038, 13.529], [8.514, 4.124, 6.109], [2.213, 0.673, 9.852], [6.064, 8.851, 5.358], [4.681, 5.613, 13.0], [5.209, 6.776, 11.979], [1.253, 4.799, 7.819], [0.223, 5.332, 16.723], [6.237, 2.414, 21.931], [8.739, 9.482, 19.412], [7.702, 2.412, 23.323], [6.302, 1.149, 17.066], [5.076, 4.099, 20.046], [0.984, 5.915, 21.934], [0.984, 9.419, 21.931], [0.987, 2.418, 21.94], [8.96, 9.428, 21.733], [3.748, 7.668, 23.69], [9.266, 1.535, 16.4], [4.768, 10.263, 15.209], [10.271, 0.469, 20.079], [6.554, 4.16, 23.753], [3.711, 9.429, 21.734], [3.6, 7.866, 17.174], [4.257, 2.422, 18.086], [3.746, 4.166, 23.7], [5.124, 7.663, 22.224], [7.707, 5.912, 23.322], [7.97, 8.735, 15.36], [1.309, 7.667, 23.743], [8.962, 2.416, 21.741], [5.118, 0.665, 22.223], [0.464, 2.557, 16.362], [5.369, 7.725, 16.211], [10.037, 9.496, 17.854], [10.368, 0.668, 22.226], [4.062, 2.546, 15.232], [3.929, 9.651, 19.692], [7.605, 2.397, 15.729], [6.56, 7.663, 23.749], [9.247, 5.912, 19.525], [6.45, 9.405, 16.447], [7.707, 9.416, 23.32], [4.006, 1.067, 16.545], [10.19, 4.164, 20.138], [2.347, 8.801, 18.654], [2.456, 5.915, 23.32], [6.234, 9.414, 21.934], [2.455, 2.416, 23.328], [8.994, 4.167, 23.697], [1.59, 4.429, 16.521], [1.303, 0.665, 23.752], [9.632, 4.103, 16.831], [4.508, 9.703, 17.716], [6.432, 4.023, 16.354], [8.502, 3.645, 14.455], [8.994, 0.664, 23.698], [9.731, 7.734, 20.108], [7.714, 3.32, 18.964], [9.309, 2.348, 19.578], [6.551, 0.665, 23.749], [2.336, 8.221, 15.77], [3.745, 0.668, 23.696], [1.306, 4.169, 23.755], [10.372, 7.668, 22.221], [6.194, 2.033, 18.92], [1.123, 0.042, 18.479], [10.37, 4.164, 22.229], [5.202, 0.678, 20.117], [8.961, 5.918, 21.737], [8.999, 7.669, 23.69], [3.714, 5.912, 21.737], [2.456, 9.419, 23.318], [3.712, 2.42, 21.742], [5.119, 4.161, 22.228], [2.586, 0.703, 19.717], [6.235, 5.911, 21.938], [5.48, 5.917, 19.3], [4.892, 7.727, 19.994], [6.074, 1.469, 11.562], [3.961, 4.512, 12.01], [7.261, 9.008, 18.226], [0.586, 2.192, 18.441], [10.281, 8.659, 15.312], [9.847, 3.951, 12.582], [7.722, 5.716, 15.191], [3.276, 8.484, 13.839], [3.746, 6.247, 14.178], [4.164, 5.904, 17.758], [4.692, 1.228, 13.262], [0.127, 6.16, 18.106], [8.313, 0.085, 12.759], [7.008, 1.142, 14.319], [2.718, 3.03, 19.625], [4.443, 4.576, 15.767], [7.379, 6.096, 18.89], [1.948, 0.866, 16.752], [0.837, 1.577, 11.974], [4.906, 9.323, 12.522], [7.839, 0.864, 19.49]]}, "structure_after_r2SCAN": {"cell_angstrom": [10.5, 10.5, 29.0], "elements": "O O O O Si O Si O O O O O Si O O Si Si Si O Si Si O O O Si O Si O O Si O O O Si O O O O O Si Si O O Si O O O O O Si Si O O O O O O Si Si O Si O O O Si Si O O Si O O Si O Hf Hf O O O O O O O O O O O O Hf O O Hf Hf O O O Hf Hf O O Hf O Hf Hf O Hf Hf Hf Hf O O Hf O Hf O O O O O O O O O O Hf O O O O Hf Hf Hf Hf O O O O Hf O Hf O O Hf O O O O O La La La Lu O O La O La O La Lu O O O O O", "tags": "01001111001000010100011011110001001000001110110010001011111100011010110121211222221112211222122211121112112111222212111121112122211212222221211111111111111111111111", "positions_angstrom": [[7.958, 3.794, 7.606], [6.012, 8.474, 10.032], [5.118, 6.359, 5.306], [9.864, 5.05, 6.055], [2.88, 9.764, 9.468], [0.647, 2.815, 9.581], [2.744, 4.834, 10.897], [7.092, 7.954, 12.268], [9.252, 0.925, 7.757], [0.346, 1.408, 5.624], [8.636, 2.604, 11.31], [6.62, 9.999, 7.62], [1.799, 3.466, 8.568], [5.679, 4.941, 7.394], [5.818, 0.955, 5.447], [1.831, 7.637, 11.101], [1.825, 1.175, 6.302], [5.656, 8.296, 11.613], [1.164, 7.209, 6.513], [4.845, 2.131, 5.997], [5.746, 4.946, 5.762], [6.558, 3.286, 9.645], [5.83, 5.136, 13.81], [1.703, 10.051, 6.307], [0.828, 1.377, 10.302], [10.04, 6.465, 15.498], [8.571, 7.24, 12.099], [8.675, 6.85, 10.509], [5.318, 7.782, 7.635], [0.31, 5.913, 7.087], [3.46, 8.271, 5.961], [1.418, 4.48, 11.68], [8.858, 8.914, 8.786], [5.643, 9.071, 8.569], [2.873, 8.896, 10.813], [2.117, 8.838, 8.386], [7.311, 4.863, 5.297], [4.976, 3.59, 5.245], [1.847, 2.175, 7.59], [2.095, 8.552, 6.787], [9.614, 7.562, 9.391], [2.274, 0.149, 13.459], [7.645, 0.689, 9.819], [9.296, 1.217, 6.128], [8.642, 5.909, 12.996], [3.017, 3.898, 9.541], [4.357, 10.012, 8.887], [9.771, 6.56, 8.112], [9.483, 8.442, 12.635], [6.4, 3.652, 8.078], [5.002, 7.804, 6.035], [8.697, 2.614, 5.552], [0.484, 7.857, 10.194], [8.28, 0.032, 5.578], [10.184, 0.267, 10.058], [0.892, 2.49, 14.229], [2.619, 6.377, 10.415], [8.928, 0.039, 9.054], [7.282, 2.15, 10.592], [1.716, 7.686, 12.683], [6.719, 10.214, 5.982], [3.318, 1.574, 5.724], [5.481, 2.404, 7.508], [10.091, 0.327, 13.835], [0.963, 1.074, 13.418], [8.514, 4.124, 6.109], [2.24, 0.703, 9.831], [6.064, 8.851, 5.358], [4.548, 5.681, 13.017], [4.69, 7.117, 12.186], [1.253, 4.799, 7.819], [0.14, 5.576, 16.712], [5.93, 2.511, 21.533], [8.486, 9.601, 18.968], [7.395, 2.508, 22.925], [5.966, 1.353, 16.911], [4.849, 4.188, 19.678], [0.677, 6.011, 21.536], [0.678, 9.515, 21.532], [0.68, 2.514, 21.542], [8.653, 9.524, 21.335], [3.441, 7.765, 23.291], [8.915, 1.865, 16.916], [4.478, 10.531, 14.864], [9.987, 0.591, 19.628], [6.247, 4.256, 23.355], [3.404, 9.525, 21.336], [3.479, 7.983, 16.852], [3.924, 2.752, 17.663], [3.44, 4.263, 23.302], [4.817, 7.759, 21.826], [7.4, 6.008, 22.924], [7.823, 9.015, 14.908], [1.002, 7.764, 23.344], [8.656, 2.512, 21.343], [4.811, 0.761, 21.825], [0.081, 2.828, 16.096], [5.034, 8.1, 15.528], [9.833, 9.568, 17.432], [10.061, 0.764, 21.827], [3.886, 2.653, 14.908], [3.656, 9.759, 19.309], [7.374, 2.462, 15.795], [6.253, 7.759, 23.351], [9.1, 5.94, 19.083], [6.249, 9.728, 15.942], [7.4, 9.513, 22.921], [3.68, 1.224, 16.289], [9.981, 4.209, 19.778], [2.135, 8.948, 18.236], [2.15, 6.011, 22.921], [5.927, 9.51, 21.536], [2.148, 2.512, 22.93], [8.687, 4.263, 23.298], [1.296, 4.495, 16.314], [0.996, 0.761, 23.354], [9.364, 4.611, 17.114], [4.309, 9.839, 17.337], [6.316, 4.126, 16.167], [8.847, 3.511, 14.795], [8.687, 0.76, 23.3], [9.373, 7.83, 19.687], [7.375, 3.537, 18.782], [9.011, 2.444, 19.008], [6.244, 0.761, 23.35], [2.203, 8.292, 15.468], [3.438, 0.764, 23.298], [0.999, 4.265, 23.356], [10.065, 7.764, 21.823], [5.86, 2.263, 18.783], [0.875, 0.172, 18.094], [10.064, 4.26, 21.83], [4.879, 0.791, 19.754], [8.654, 6.014, 21.339], [8.692, 7.765, 23.292], [3.407, 6.009, 21.339], [2.148, 9.516, 22.92], [3.404, 2.516, 21.344], [4.812, 4.257, 21.83], [2.346, 0.822, 19.312], [5.928, 6.007, 21.539], [5.402, 6.025, 19.018], [4.686, 7.831, 19.611], [6.282, 1.625, 11.726], [4.05, 4.607, 11.873], [7.047, 9.206, 17.687], [0.499, 2.389, 18.099], [10.378, 8.689, 14.956], [9.981, 3.912, 12.594], [7.678, 5.806, 15.22], [3.405, 8.621, 13.71], [3.498, 5.97, 14.21], [4.179, 6.081, 17.422], [4.435, 1.448, 12.997], [0.378, 6.383, 18.07], [7.942, -0.138, 12.864], [6.872, 1.075, 14.496], [2.32, 3.228, 19.286], [4.237, 4.577, 15.713], [7.228, 6.282, 18.366], [1.638, 0.976, 16.361], [0.862, 1.67, 11.884], [5.134, 9.61, 12.374], [7.506, 1.007, 19.213]]}, "run_times": ["melt and quench of 2 cells with the learned potential PET-MAD, 64 runs (164 atoms): 2,238 to 6,788 s each on 4 vCPUs (AMD EPYC, Intel Xeon).", "r²SCAN relaxation, 128 runs (164 atoms): 142 to 1,430 s each on 16 vCPUs (AMD EPYC, Intel Xeon).", "HSE06 single point, 4 runs (164 atoms): 454 to 847 s each on 16 vCPUs (AMD EPYC, Intel Xeon)."]}